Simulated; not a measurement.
{"subject": "Segregation of P in place of Mo to the coincidence interface of tetragonal MoSi2(110) with TiN(001)", "series": ["Guests in place of Mo at the coincidence interface of tetragonal MoSi2(110) with TiN(001), in which the guest changes", "P in place of Mo at the interfaces of MoSi2 (C11b), in which the other material or the faces that meet changes"], "method": "Plane-wave PAW r²SCAN, at a cutoff of 510 eV, with no spin–orbit coupling, zero-point energy or entropy. The periodic cell has 204 sites and one guest for every 1.06 nm² of the interface, 9.0 Å from its images. Its size is fixed, and its second interface, whose atoms are held, is 13.7 Å away across the MoSi2. The learned potential PET-MAD proposed forms at the interface from 41 starts. r²SCAN relaxed 3 of those forms, mostly the likeliest to be lowest. The perfect crystal, in a cell of 81 sites, was searched likewise. Throughout, the perfect crystal included, the guest replaces one Mo atom. It may prefer another sort of site, which isn't compared here. A guest beside a vacancy wasn't tried, and a large one may lie lower there. Nor was it tried on the sites of the TiN or inside that, where it may lie lower. Relaxations ran to 0.015 eV/Å, looser than the program's default, on 4 k-points with a Gaussian smearing of 0.25 eV. Each energy is a single point on 22 k-points, at a smearing of 0.15 eV, with a search for lower electronic states, extrapolated to no smearing. In those the program solves a few k-points and interpolates to the rest, which isn't its default, and the search's trials take a coarser mesh. The other cells' meshes are about as dense. The other methods are such single points on r²SCAN's lowest structures, scaled to their own volume of MoSi2: PBEsol (480 eV, lengths × 0.9978) and RPBE (480 eV, lengths × 1.0101). Neighbours are an element's atoms up to 1.25 times as far as its nearest. A segregation energy is a form's energy less that of the guest's lowest form in the perfect crystal, so a negative one means that the interface binds it. The perfect crystal's lowest form was also relaxed in r²SCAN in a cell of 432 sites. That changes its lowest energy by -0.09 eV in r²SCAN, -0.07 eV in PBEsol and -0.07 eV in RPBE, and the segregation energies count from there. Whether the guest would dissolve or precipitate isn't tested.", "known_errors": "In our tests on 6 cases at interfaces, twice the area moved the lowest segregation energy by 0.04 eV on average (8% of the mean size, and at most 0.11 eV), and the change in the work of separation by 0.07 eV on average (8% of the mean size, and at most 0.18 eV). Harder searches on other potentials found a form over 0.05 eV lower, in the bulk or at the interface, in none of 20 random cases, and on the faces in 4 of 20. None of those tests had a compound wire or SiO2. In MoSi2 and WSi2 a defect's energy can converge slowly with the cell's size. So a weak binding's sign may differ at a lower coverage. ", "lab_check": "Too few measurements could be compared to pass or fail our segregation energies at interfaces. Against the only one, a loosely measured enthalpy at Al's interface with Al₂O₃, r²SCAN bound the guest too weakly, by 57% of the measured size.", "clean_interface": {"method": "r²SCAN", "surface_cells_of_wire_and_partner": [6, 12], "angle_between_their_shortest_lattice_vectors_deg": 1.7, "wire_strain_percent": 0, "partner_principal_strains_percent": [2.7, -3.8], "wire_thickness_A": 13.7, "partner_thickness_A": 9.2, "wire_atoms_in_a_full_layer": 18, "wire_atoms_added_at_the_interface": 0, "wires_outer_layers": [{"atoms": 18, "spacing_from_the_partners_first_layer_A": 2.57}], "pairs_across_the_interface": {"Mo-N": {"shortest_A": 2.45, "within_2.7_A": {"pairs_per_nm2": 3.8, "mean_A": 2.54}}, "Mo-Ti": {"shortest_A": 2.78, "within_3.77_A": {"pairs_per_nm2": 16.9, "mean_A": 3.21}}, "Si-N": {"shortest_A": 2.71}, "Si-Ti": {"shortest_A": 2.65, "within_3.25_A": {"pairs_per_nm2": 18.8, "mean_A": 2.9}}}, "work_of_separation_J_m2": 1.18, "work_of_parting_one_layer_within_the_wire_J_m2": 3.23, "found_by": "learned potentials' searches over translations and the number of the wire's formula units, with the lowest forms relaxed in r²SCAN. The orientation and termination were chosen, and the interface was kept sharp."}, "in_the_perfect_crystal": [{"form": "in place of Mo", "r²SCAN": {"site_without_the_guest": {"neighbours": "10 Si at a mean 2.60 Å and 4 Mo at a mean 3.20 Å", "Voronoi_volume_A3": 13.3}, "guest_off_that_site_A": 0.73, "guest_to_neighbours_A": {"Si": [2.26, 2.26, 2.3, 2.69, 2.69], "Mo": [2.69, 3.33, 3.33]}, "guest_Voronoi_volume_A3": 13.8, "largest_move_of_the_host_A": 0.18, "guest_Bader_charge_e": -1.48}}], "at_the_interface": [{"form": "in place of Mo, 1.3 Å from the plane (the roomiest site)", "such_places_per_nm2": 1.88, "r²SCAN": {"site_without_the_guest": {"neighbours": "8 Si at a mean 2.62 Å, 1 N at a mean 2.62 Å, 3 Ti at a mean 3.19 Å and 2 Mo at a mean 3.22 Å", "Voronoi_volume_A3": 14.1}, "guest_off_that_site_A": 1.09, "guest_to_neighbours_A": {"Si": [2.31, 2.33, 2.58], "Mo": [2.65], "Ti": [2.71], "N": [3.14, 3.35, 3.37, 3.72]}, "guest_Voronoi_volume_A3": 16.0, "largest_move_of_the_host_A": 0.92, "guest_Bader_charge_e": -1.24, "segregation_energy_eV": -4.01}}, {"form": "in place of Mo, 1.1 Å from the plane", "such_places_per_nm2": 1.88, "r²SCAN": {"site_without_the_guest": {"neighbours": "8 Si at a mean 2.57 Å, 1 Ti at a mean 2.78 Å, 2 Mo at a mean 3.12 Å and 4 N at a mean 3.56 Å", "Voronoi_volume_A3": 13.8}, "guest_off_that_site_A": 0.91, "guest_to_neighbours_A": {"Si": [2.2, 2.41, 2.43, 2.43], "Ti": [2.5]}, "guest_Voronoi_volume_A3": 14.9, "largest_move_of_the_host_A": 0.74, "guest_Bader_charge_e": -1.44, "segregation_energy_eV": -3.21}}, {"form": "in place of Mo, 1.1 Å from the plane", "such_places_per_nm2": 1.88, "r²SCAN": {"site_without_the_guest": {"neighbours": "1 N at a mean 2.45 Å, 8 Si at a mean 2.62 Å, 3 Ti at a mean 3.10 Å and 2 Mo at a mean 3.22 Å", "Voronoi_volume_A3": 13.6}, "guest_off_that_site_A": 0.76, "guest_to_neighbours_A": {"Si": [2.25, 2.37, 2.5, 2.62], "Ti": [2.47, 2.5], "N": [2.85, 2.94]}, "guest_Voronoi_volume_A3": 13.7, "largest_move_of_the_host_A": 0.32, "guest_Bader_charge_e": -1.28, "segregation_energy_eV": -2.77}}], "lowest_form": {"segregation_energy_eV": {"r²SCAN": -4.01, "PBEsol": -3.64, "RPBE": -3.46}, "agreement": "The methods agree on the sign. In r²SCAN, PBEsol and RPBE the interface binds the guest. They span 0.55 eV, or 14% of the largest."}, "cohesion": {"method": "The cell is parted between its two materials by 13 Å of vacuum, with a dipole correction, and relaxed. The change in the work of separation is the guest's energy on the faces less that in its lowest form at the interface (Rice and Wang's measure), so a positive one strengthens it and a negative one embrittles it. This is ideal brittle parting, with no plasticity, and it matters only as far as the guest gathers there. r²SCAN relaxed 5 of the potential's forms on the faces. The two materials stay joined at the cell's second interface.", "lab_check": "This sort missed its lab check, of the sign of a guest's effect on adhesion. With the guest in the lowest form that counted on either face, r²SCAN (in some cases r²SCAN+rVV10) had the right sign in 12 of 13 cases where it lowers a measured adhesion, and in 6 of 11 where it raises one (3 of 11 before we found values on oxides' faces unsound, and stopped counting them). With the guest kept on the wire's face those were 9 of 13 and 9 of 11. Most of the measurements are loose, and a bare face can be far more reactive than a real one.", "with_the_guest_on_the_face_of_the_wire": {"form": "1.7 Å beyond the outermost plane of the face of MoSi2, with one Mo site left empty 3.2 Å away", "r²SCAN": {"site_without_the_guest": {"neighbours": "8 Si at a mean 2.58 Å and 2 Mo at a mean 3.15 Å"}, "guest_off_that_site_A": 3.22, "guest_to_neighbours_A": {"Si": [2.21, 2.21], "Mo": [2.6]}, "largest_move_of_the_host_A": 0.11, "guest_Bader_charge_e": -1.35, "change_in_work_function_eV": 0.47, "segregation_energy_eV": -5.83}, "change_in_work_of_separation_eV_per_guest": {"r²SCAN": -1.82, "PBEsol": -1.53, "RPBE": -1.81}, "at_this_coverage": {"r²SCAN": {"J_m2": -0.27, "percent_of_the_clean_work": -23.3}}, "agreement": "The methods agree on the sign. In r²SCAN, PBEsol and RPBE it lowers the work of separation of the interface. They span 0.29 eV, or 16% of the largest."}, "with_the_guest_on_the_face_of_the_other_material": {"form": "1.6 Å beyond the outermost plane of the face of TiN, with one Mo site left empty on the other face", "r²SCAN": {"site_without_the_guest": {"neighbours": "8 Si at a mean 2.58 Å and 2 Mo at a mean 3.15 Å"}, "guest_to_neighbours_A": {"N": [1.75]}, "largest_move_of_the_host_A": 0.17, "guest_Bader_charge_e": -0.13, "change_in_work_function_eV": 0.54, "segregation_energy_eV": -4.37}, "change_in_work_of_separation_eV_per_guest": {"r²SCAN": -0.36, "PBEsol": -0.08, "RPBE": -0.17}, "at_this_coverage": {"r²SCAN": {"J_m2": -0.05, "percent_of_the_clean_work": -4.6}}, "agreement": "The methods agree on the sign. In r²SCAN, PBEsol and RPBE it lowers the work of this parting, which isn't the easiest. They span 0.28 eV, or 78% of the largest."}}, "structure": {"about": "The lowest form at the interface, relaxed in r²SCAN, in Å, from the guest outwards. The interface is normal to z.", "cell": [[9.035, 0.0, 0.0], [-2.291, 11.755, 0.0], [0.0, 0.0, 22.87]], "atoms": "P 0.00 0.00 0.00; Si -1.97 0.98 0.70; Si 0.60 2.25 0.01; Si -0.41 -1.25 -2.22; Mo -0.44 1.38 -2.21; Ti -0.29 -0.25 2.68; Si 1.83 0.02 -2.27; Si -2.08 -1.91 0.74; Si 3.00 0.87 0.03; N 1.18 1.13 2.68; N 0.97 -1.72 2.71; N -1.90 1.11 2.55; Si 0.79 -3.28 0.09; Ti 2.61 -0.37 2.26; Si 2.91 -1.90 0.05; Si -2.70 0.05 -2.21; N -2.03 -1.77 2.57; Ti -0.21 2.69 2.64; Mo 1.83 -2.58 -2.21; Mo -1.65 3.49 0.10; Mo -3.89 -0.52 -0.14; Si 1.80 2.66 -2.27; Ti -0.54 -3.24 2.54; Mo -2.68 -2.57 -2.27; Si -2.69 2.67 -2.19; Si -0.45 -3.83 -2.16; Mo 2.89 3.37 -0.17; Ti -3.57 -0.34 2.66; Si -3.94 2.12 -0.06; Ti 2.69 2.51 2.59; Mo 0.70 -0.63 -4.49; Si -0.48 3.98 -2.24; Ti 2.33 -3.19 2.49; N -0.46 -0.29 4.71; Si 0.71 4.68 -0.08; Mo -1.63 -4.45 0.11; Si -1.55 0.69 -4.50; Si 4.08 -1.25 -2.27; Mo 4.04 1.37 -2.28; Si 0.68 1.97 -4.49; Ti 1.15 1.16 4.76; N 1.28 4.08 2.65; N -1.71 4.03 2.52; Ti -3.33 2.72 2.66; N 4.14 1.15 2.70; Si -1.56 -1.93 -4.51; N 3.97 -1.82 2.73; Ti 0.97 -1.76 4.77; Ti -1.90 1.17 4.71; N -0.29 2.65 4.69; N 2.56 -0.30 4.75; Ti -2.05 -1.77 4.69; Si 2.97 0.69 -4.51; Mo 3.04 -4.56 0.03; N 0.77 -4.71 2.71; Si 0.71 -3.23 -4.49; Ti -3.73 -3.39 2.63; Si 2.95 -1.94 -4.52; N -0.64 -3.23 4.69; Si 0.65 -5.72 0.02; N -2.21 -4.70 2.49; Mo -1.57 3.30 -4.49; N -3.49 -0.31 4.71; Si 1.84 -5.17 -2.23; Mo -3.81 -0.62 -4.50; Si 5.12 -3.11 -0.14; N 2.72 2.66 4.70; Mo 1.79 5.30 -2.29; Si 4.08 -3.88 -2.27; Ti -0.17 5.58 2.40; Si -3.90 4.70 -0.07; N 2.36 -3.24 4.73; Si -2.66 -5.13 -2.26; Si -3.83 1.98 -4.50; N -3.31 2.66 4.70; Mo 2.95 3.30 -4.53; Mo -2.71 5.30 -2.23; Ti 4.13 1.16 4.72; Ti 1.31 4.13 4.72; Ti 3.96 -1.77 4.77; Si 0.69 4.60 -4.53; N 3.73 -4.73 2.51; Ti -1.71 4.15 4.74; Mo -1.53 -4.55 -4.50; Ti 2.80 5.43 2.57; Si -3.78 -3.22 -4.49; Ti 0.76 -4.70 4.71; Si -4.98 3.97 -2.30; N -4.70 4.13 2.65; N -3.66 -3.25 4.72; Ti -3.05 5.60 2.38; Ti -0.47 -0.27 6.80; Mo -0.42 1.30 -6.76; Si -0.40 -1.31 -6.78; Si 1.82 -0.02 -6.76; Ti -2.24 -4.72 4.69; Mo 2.96 -4.53 -4.50; N 1.13 1.20 6.87; N 0.96 -1.73 6.88; N -1.89 1.22 6.84; Si -2.69 -0.01 -6.76; N -0.12 5.59 4.68; Ti -0.29 2.69 6.81; Ti 2.59 -0.24 6.89; N -2.06 -1.74 6.86; Si 0.70 -5.85 -4.52; Si 1.84 2.61 -6.77; Mo 1.85 -2.63 -6.77; Si -3.81 4.61 -4.53; Ti -0.67 -3.24 6.86; Ti 3.75 -4.71 4.74; Ti -3.49 -0.26 6.84; Mo -2.66 -2.63 -6.76; Si -2.66 2.62 -6.76; Si -0.41 -3.92 -6.77; Si -0.44 3.91 -6.78; Ti 2.73 2.66 6.85; Si 5.23 -5.86 -0.13; Ti -4.73 4.14 4.73; N 2.89 5.60 4.71; N -3.12 5.59 4.69; Ti 2.36 -3.22 6.91; Mo 4.10 1.30 -6.75; Si 4.11 -1.31 -6.77; Ti -3.35 2.67 6.83; N 4.13 1.21 6.88; N 1.29 4.15 6.87; N 3.96 -1.76 6.92; N -1.72 4.15 6.85; N 0.76 -4.67 6.88; Ti -3.65 -3.23 6.88; N -2.25 -4.68 6.91; Mo 1.82 5.24 -6.77; Si 1.86 -5.22 -6.77; Si 4.10 -3.93 -6.77; Ti -0.11 5.65 6.86; N -0.48 -0.22 8.89; Si -2.64 -5.21 -6.77; Mo -2.68 5.23 -6.78; Si 5.23 -5.85 -4.53; Mo 0.72 -0.72 -9.02; Ti 1.10 1.21 8.94; Ti 0.90 -1.69 8.94; N 3.77 -4.67 6.93; Si -1.53 0.62 -9.03; Ti -1.88 1.25 8.94; Si -4.95 3.91 -6.78; Si 0.72 1.92 -9.03; N 2.57 -0.23 8.90; N -0.29 2.68 8.89; Ti 2.89 5.62 6.88; N -4.73 4.16 6.90; Ti -2.00 -1.63 8.99; Si -1.55 -1.99 -9.07; N -0.60 -3.15 8.87; Ti -3.13 5.63 6.89; Si 2.97 0.62 -8.98; N -3.49 -0.24 8.86; N 2.71 2.70 8.86; Si 0.75 -3.30 -9.08; Mo -1.53 3.26 -9.02; Si 2.96 -2.01 -9.07; Mo -3.79 -0.72 -8.98; N -3.34 2.69 8.90; N 2.33 -3.13 9.09; Si -3.78 1.92 -8.98; Ti 1.23 4.09 8.99; Ti -1.68 4.15 8.94; Ti 4.00 -1.75 9.01; Mo 2.98 3.26 -8.99; Si 0.73 4.52 -9.07; Ti 4.13 1.23 9.21; Mo -1.51 -4.59 -9.05; N -3.59 -3.15 9.08; Si -3.77 -3.28 -9.02; Ti -2.10 -4.54 9.15; Ti 0.76 -4.65 9.34; N -0.18 5.61 8.87; Mo 2.99 -4.62 -9.05; Si -3.77 4.55 -9.08; Si -1.56 5.84 -9.08; Ti 3.62 -4.75 9.15; Ti -4.77 4.22 9.01; N 2.81 5.61 9.08; N -3.11 5.60 9.09; Si 2.96 5.82 -9.02; Mo -0.39 1.23 -11.14; Si -0.37 -1.34 -11.36; Si 1.84 -0.07 -11.31; Si -2.66 -0.04 -11.29; Si 1.89 2.50 -11.29; Mo 4.13 1.23 -11.05; Mo 1.92 -2.73 -11.39; Si -2.62 2.53 -11.31; Mo -2.72 -2.68 -11.30; Si -0.46 -3.90 -11.32; Si -0.40 3.80 -11.36; Si 4.11 -1.26 -11.24; Mo 1.94 5.15 -11.30; Si 4.15 -4.02 -11.17; Si -2.64 -5.27 -11.17; Si 1.97 -5.39 -11.32; Mo -2.69 5.19 -11.39; Si -4.88 3.72 -11.24"}, "run_times": ["relaxations with the learned potential PET-MAD, which propose the guest's sites, 3 runs (81 to 204 atoms): 71 to 413 s each on 16 vCPUs (AMD EPYC, Intel Xeon).", "r²SCAN relaxation, 10 runs (81 to 204 atoms): 45 to 1,565 s each on 8 vCPUs (AMD EPYC, AMD EPYC 9755, Intel Xeon).", "r²SCAN single point, with a search for lower electronic states, in the DFT code, 4 runs (81 atoms): 231 to 382 s each on 8 vCPUs (AMD EPYC).", "PBEsol stresses of the perfect crystal, for its lattice, in the DFT code (3 atoms): 20 s on 16 vCPUs (AMD EPYC).", "PBEsol single point, with a search for lower electronic states, in the DFT code, 4 runs (81 atoms): 78 to 535 s each on 8 vCPUs (AMD EPYC, Intel Xeon).", "RPBE stresses of the perfect crystal, for its lattice, in the DFT code (3 atoms): 19 s on 16 vCPUs (AMD EPYC).", "RPBE single point, with a search for lower electronic states, in the DFT code, 4 runs (81 atoms): 99 to 211 s each on 8 vCPUs (AMD EPYC, Intel Xeon).", "r²SCAN single point, with a search for lower electronic states, in the DFT code, 4 runs (204 atoms): 1,118 to 1,524 s each on 16 vCPUs (AMD EPYC, AMD EPYC 9755).", "PBEsol single point, with a search for lower electronic states, in the DFT code (204 atoms): 489 s on 16 vCPUs (AMD EPYC).", "PBEsol single point, with a search for lower electronic states, in the DFT code, 2 runs (204 atoms): 29 to 38 s each on one H200.", "RPBE single point, with a search for lower electronic states, in the DFT code (204 atoms): 667 s on 16 vCPUs (AMD EPYC).", "RPBE single point, with a search for lower electronic states, in the DFT code, 2 runs (204 atoms): 25 to 37 s each on one H200.", "r²SCAN relaxation (204 atoms): 15 s on one H200.", "r²SCAN relaxation, 8 runs (204 to 432 atoms): 14 to 25 s each on one H100.", "r²SCAN single point, with a search for lower electronic states, in the DFT code (204 atoms): 80 s on one H200.", "r²SCAN single point, with a search for lower electronic states, in the DFT code, 5 runs (204 to 432 atoms): 66 to 104 s each on one H100.", "PBEsol single point, with a search for lower electronic states, in the DFT code, 5 runs (204 to 432 atoms): 20 to 48 s each on one H100.", "RPBE single point, with a search for lower electronic states, in the DFT code, 5 runs (204 to 432 atoms): 19 to 46 s each on one H100.", "rev-vdW-DF2 stresses of the perfect crystal, for its lattice, in the DFT code (3 atoms): 36 s on 16 vCPUs (Intel Xeon).", "rev-vdW-DF2 single point, with a search for lower electronic states, in the DFT code, 2 runs (81 atoms): 89 to 112 s each on 8 vCPUs (AMD EPYC).", "rev-vdW-DF2 single point, with a search for lower electronic states, in the DFT code, 2 runs (432 atoms): 25 to 34 s each on one H100."]}